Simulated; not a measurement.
{"formula": "SrCrO4", "space_group": "I4_1/amd", "property": "relaxed structure and formation energy", "method": {"name": "r²SCAN", "program": "dft", "known_error": "On oxides and halides in our tests, it missed measured formation enthalpies by 0.07 eV per atom and volumes by 1% on average. Its competing phases and elements may have used any of our builds. Put on one zero, their energies agreed within 0.13 meV per atom in nine of ten, but about one magnetic run in fifty ended in another state."}, "notes": ["A learned potential took the relaxation's first steps, and DFT finished it. No distortion of lower symmetry was looked for, except any that an order of spins or orbitals brings, so the crystal may be unstable against one.", "The hull is built from a list of measured and predicted phases of these elements, in the same method. Most of those were relaxed by a learned potential and then loosely by DFT, which in a few left the potential's cell as it was.", "In our tests the cohesive energies of 22 transition metals missed by 0.4 eV per atom on average, and a compound carries its elements' errors in proportion.", "The formation energy is relative to fcc Sr (ferromagnetic in r²SCAN, unlike the real metal; the moments lower that metal by about 8 meV per Sr atom), antiferromagnetic bcc Cr and O₂ molecules.", "In a chromate or an alkali metal's vanadate, the gap in r²SCAN can be too wide, as four were by 15 to 23% in our tests."], "caution": "Some of these results are doubtful; see the notes after them.", "structure": {"origin_choice": 2, "cell": {"a": 7.533, "c": 6.523}, "sites": [["Sr", "4a", 0, 0.75, 0.125], ["Cr", "4b", 0, 0.25, 0.375], ["O", "16h", 0, 0.0768, 0.2225]], "relaxed_in": "r²SCAN", "before_relaxation": {"source": "a calculated one from the Open Quantum Materials Database", "space_group": "I4_1/amd", "origin_choice": 2, "cell": {"a": 7.512, "c": 6.501}, "sites": [["Sr", "4a", 0, 0.75, 0.125], ["Cr", "4b", 0, 0.25, 0.375], ["O", "16h", 0, 0.0746, 0.22]]}}, "values": {"formation_energy_eV_per_atom": -2.543, "energy_above_hull_meV_per_atom": 9, "cohesive_energy_eV_per_atom": 5.32, "band_gap_eV": 2.76, "gap_is_direct": true, "least_direct_gap_eV": 2.76, "density_g_per_cm3": 3.65, "volume_Å3_per_atom": 15.43, "magnetic_order": "none", "dimensions_of_bonding": 3, "is_polar": false, "nearest_neighbours_Å": {"Cr–O": 1.64, "Sr–O": 2.54}, "neighbours": {"Sr": "8 O (4 at 2.54 and 4 at 2.62 Å) [distorted SrO₈ triangular dodecahedron]", "Cr": "4 O at 1.64 Å [CrO₄ tetrahedron, angles 105 to 112°]", "O": "1 Cr at 1.64 Å and 2 Sr at 2.54 and 2.62 Å"}, "shortest_distances_of_other_pairs_Å": {"Sr–Cr": 3.26}, "lowest_mixture_of_other_formulas": [{"formula": "Sr3Cr2O8", "space_group": "P2/c", "share_of_atoms": 0.542, "formation_energy_eV_per_atom": -2.711, "structure_is_from": "the Materials Project"}, {"formula": "SrCr2O7", "space_group": "P4_2/nmc", "share_of_atoms": 0.417, "formation_energy_eV_per_atom": -2.206, "structure_is_from": "the Materials Project"}, {"formula": "O2", "space_group": "C2/m", "share_of_atoms": 0.042, "formation_energy_eV_per_atom": -0.028, "structure_is_from": "the Materials Project"}], "energy_above_that_mixture_meV_per_atom": -154}, "measured": ["Measured on SrCrO4 (P21/c): band gap 2.44 eV.", "Measured on SrCrO4 (monoclinic, P21/c): density 3.895 g/cm³ (288 K).", "Measured on SrCrO4 (monoclinic, P21/c): formation enthalpy -1435 kJ/mol.", "Measured on SrCrO4 (P21/c): volume 14.26 Å³/atom (diffraction)."], "notes_on_the_results": {"notes": ["Through its 8 O, Sr shares edges with 4 Sr and 2 Cr, and corners with 4 Cr. Through its 4 O, Cr shares edges with 2 Sr, and corners with 4 Sr.", "The crystal lies 9 meV per atom above another structure of this formula, a measured one (COD 9014695) in space group P2_1/c. That structure has a formation energy of −2.553 eV per atom and 14.3 Å³ per atom, and is listed with 24 atoms in its primitive cell. On its own mesh of k-points, that structure's gap is 3.1 eV in r²SCAN.", "The relaxed crystal is itself among the listed phases, one built by analogy with a form of CaCrO₄.", "No moments survive from a start with parallel spins.", "The band gap is direct, at Γ."]}, "run_times": {"relaxation_and_ground_state": ["The learned potential PET-OMat, first guess at the structure, which DFT may not use (12 atoms): 9 s on 4 vCPUs (AMD EPYC).", "r²SCAN single point, 2 runs (12 atoms): 7 s (45 k-points, spin-polarised) and 9 s (6×6×6 k-mesh) on 4 vCPUs (AMD EPYC).", "r²SCAN relaxation (12 atoms, 45 k-points, 6 steps): 6 s on 4 vCPUs (AMD EPYC).", "r²SCAN single point with band energies, 2 runs (12 atoms, 45 k-points): 5 s (bands at 3 k-points) and 9 s (bands at 60 k-points) on 4 vCPUs (AMD EPYC).", "Together these used 3.0 vCPU-minutes."]}}